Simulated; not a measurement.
{"material": "amorphous SiO₂/largely crystalline HfO₂ with an oxide layer of 75% Dy and 25% Lu", "family": "dipole layers between amorphous silica and largely crystalline hafnia", "design": {"dopant": "Dy", "codopant": "Lu", "share": 25}, "added_cations_1e14_per_cm2": {"Dy": 5.44, "Lu": 1.81}, "method": "Learned potentials made this structure. NEP89 quenched the two films, and PET-MAD relaxed them, and then, with every mass set to 25 u, melted the middle of the stack at 5000 K, held it at 3200 K for 4.5 ps, cooled it to 1400 K in 9 ps and then to 100 K, and relaxed it. r²SCAN in our DFT code at 500 eV (PAW, Γ point, dipole correction) then relaxed it for up to 12 steps, towards 0.12 eV/Å. Atoms tagged 0 stayed where the potentials put them, and those tagged 2 moved as one body. The undoped stacks' and crystalline oxides' values were calculated beforehand in our DFT code, with the same PAW files. A threshold shift is the vacuum step of a blank, which is the same stack with a layer of HfO₂, less this stack's. The learned potential is poor for open 4f shells, so it melted Y in place of Dy, and only the DFT relaxation tells the two apart. There Dy is trivalent, with its 4f electrons held in the core, so their levels are left out of the gap.", "check_against_measurements": "This method missed its check: for six elements, differences between mean shifts were 0.32 V off, where 0.25 was allowed and predicting no change gives 0.44. That supports a large change's direction, and not its size. The other quantities are unchecked. Measured with Dy alone, in other stacks: about −0.25 V from a 1 nm cap, of which an unknown share reached the interface (Van Elshocht et al., Journal of Vacuum Science and Technology B 27, 209, 2009). No measured shift was compared for Lu.", "limits": "There is no silicon channel, gate metal or fixed charge, and the layer was put at the interface by hand. The potentials have no explicit long-range electrostatics. PET-MAD's energies favour large dipoles more than r²SCAN's do, so it probably exaggerates differences between layers. The slab's free faces can set its gap. The melt's height is fixed by an assumed volume for each oxide, which the added thickness mostly repeats.", "note": "This is one small glass. Its step scatters from glass to glass by 0.6 to 1.2 V, depending on the layer, so only the mean of many is a prediction. A state's shares are as our DFT code divides it among the atoms, and another division would give other shares.", "caution": "Some of these results are doubtful; see the notes after them.", "zero_of_the_shifts": "The blank only adds HfO₂ to HfO₂, which should shift nothing, yet its vacuum step lies 0.26 ± 0.05 V from that of the stack with no layer, for an unknown cause. So the zero of these shifts is unsure by about that much, and those from the blank were mostly more negative than the measured ones.", "threshold_shift_of_all_cells_V": {"mean": -0.38, "standard_error": 0.07, "cells": 128, "mean_from_the_stack_with_no_layer": -0.116}, "r2SCAN": {"vacuum_step_hafnia_less_silica_eV": 0.415, "slab_gap_eV": 4.244, "highest_filled_state_shares": {"Si": 0.0, "O": 0.93, "Hf": 0.06, "Dy": 0.0, "Lu": 0.0}, "lowest_empty_state_shares": {"Si": 0.03, "O": 0.5, "Hf": 0.34, "Dy": 0.12, "Lu": 0.01}, "threshold_shift_V": -0.811, "largest_force_left_eV_per_angstrom": 0.098, "dopants": {"Dy": {"effective_coordination_number": 5.61, "oxygen_bond_angstrom": 2.266, "share_of_its_oxygens_on_Si": 0.55, "share_of_its_oxygens_on_Hf": 0.58}, "Lu": {"effective_coordination_number": 5.91, "oxygen_bond_angstrom": 2.274, "share_of_its_oxygens_on_Si": 0.64, "share_of_its_oxygens_on_Hf": 0.21}}, "Si_O_Si_bridges": 38, "oxygens_on_one_Si": 20, "O_O_bonds": 0}, "structure_from_the_learned_potentials": {"cell_angstrom": [10.5, 10.5, 30.0], "elements": "Si O O Si Si Si Si O O Si Si O Si O O O O O O Si O O Si O O O O Si O Si O Si O O O O O O Si O O O Si O Si O Si Si O Si O Si Si O O Si O O O O O O O Si O Si O O O O O O O O O O Hf O O O O O O Hf Hf O Hf Hf Hf Hf O Hf O O Hf Hf Hf O O O O O O Hf Hf O O O O O O O Hf O O Hf O O O O O Hf O Hf O O O O O O O Hf O Hf O Hf Hf O O O Hf O Hf Hf Dy O O O O O O O Lu O O Dy Dy O Dy Lu O Dy O Dy", "tags": "11100111110010101000110110011010100010101011100001110010100110110111010111121121121111111211121121112122112111212211122121112212122112112111221111111111111111111111", "positions_angstrom": [[8.668, 7.037, 13.738], [4.042, 4.611, 10.658], [6.071, 8.361, 11.596], [3.596, 3.694, 6.59], [5.059, 10.08, 8.41], [9.404, 3.24, 11.93], [4.363, 7.289, 16.906], [9.874, 9.697, 12.252], [8.479, 3.416, 13.247], [2.758, 9.605, 15.525], [6.963, 6.134, 8.177], [6.933, 4.547, 8.468], [9.03, 10.173, 10.904], [4.485, 0.013, 5.199], [3.892, 6.246, 13.107], [4.47, 0.942, 7.714], [2.177, 0.46, 11.807], [0.477, 1.61, 7.857], [4.698, 9.013, 7.262], [1.615, 8.083, 7.049], [2.677, 4.077, 12.94], [10.226, 5.826, 9.302], [4.222, 6.594, 6.543], [10.452, 4.334, 11.422], [8.151, 3.376, 10.775], [10.227, 4.294, 7.199], [6.672, 10.283, 8.576], [4.682, 9.121, 11.22], [4.908, 0.198, 11.605], [5.058, 1.201, 6.196], [6.536, 1.411, 14.025], [3.952, 9.093, 5.798], [9.987, 0.155, 9.694], [4.401, 7.62, 5.262], [2.312, 8.982, 5.839], [0.42, 6.954, 6.976], [4.445, 2.384, 17.669], [8.428, 6.353, 7.475], [4.27, 3.346, 9.669], [5.656, 6.439, 7.285], [3.39, 8.507, 11.837], [4.059, 3.789, 8.137], [3.572, 1.138, 11.543], [3.47, 2.041, 10.194], [7.303, 3.283, 9.384], [4.502, 2.638, 5.746], [7.608, 0.792, 7.677], [0.862, 3.185, 7.674], [8.03, 2.126, 8.549], [7.401, 7.709, 10.911], [3.864, 3.094, 15.226], [0.807, 4.968, 10.186], [9.959, 5.845, 7.715], [2.048, 3.235, 6.574], [8.201, 7.034, 12.161], [10.395, 0.1, 8.111], [6.915, 6.8, 9.664], [1.39, 3.783, 9.101], [3.802, 5.15, 5.941], [4.413, 9.326, 9.638], [7.86, 0.619, 11.553], [8.996, 0.065, 7.248], [4.086, 2.058, 12.79], [3.984, 4.862, 12.271], [0.916, 9.347, 7.85], [3.089, 2.802, 13.856], [5.836, 2.825, 9.985], [8.362, 8.824, 10.289], [6.688, 1.162, 6.361], [1.774, 6.01, 10.91], [2.917, 7.122, 7.457], [1.825, 1.872, 14.266], [1.072, 0.56, 20.656], [3.95, 0.047, 20.896], [8.13, 8.368, 14.584], [6.735, 0.186, 24.801], [7.555, 8.578, 16.732], [1.484, 10.028, 16.505], [8.664, 5.963, 23.16], [1.359, 3.3, 20.154], [6.488, 3.842, 15.705], [9.929, 3.922, 22.419], [4.248, 7.354, 18.526], [0.806, 10.184, 18.847], [9.281, 6.645, 18.771], [7.406, 7.792, 18.628], [4.374, 0.957, 19.215], [6.12, 6.59, 19.819], [0.104, 2.279, 21.406], [5.262, 5.763, 23.67], [9.083, 10.136, 20.071], [5.534, 2.283, 21.923], [9.572, 9.622, 17.404], [3.575, 9.354, 23.628], [7.125, 10.157, 20.138], [10.312, 5.881, 21.866], [7.601, 7.541, 22.454], [6.604, 1.954, 20.05], [8.979, 7.135, 16.761], [1.849, 9.233, 14.183], [6.647, 4.764, 24.644], [0.203, 1.494, 18.128], [0.367, 7.464, 22.924], [5.495, 9.805, 23.61], [2.16, 6.971, 19.53], [9.159, 7.455, 20.958], [7.408, 2.629, 22.711], [6.096, 6.074, 21.788], [0.875, 8.529, 20.04], [5.908, 10.295, 18.566], [1.986, 2.426, 22.545], [3.194, 7.615, 21.118], [2.739, 0.498, 22.373], [6.06, 7.834, 23.78], [7.79, 5.867, 14.433], [9.266, 1.039, 16.633], [4.144, 2.684, 20.434], [6.38, 0.218, 21.993], [4.62, 4.05, 22.647], [10.246, 2.827, 16.185], [3.508, 6.494, 24.172], [2.834, 3.976, 21.457], [1.03, 7.277, 17.786], [0.715, 0.507, 13.142], [8.543, 9.22, 23.072], [9.887, 0.754, 22.516], [2.04, 3.785, 17.538], [8.899, 2.35, 24.75], [3.267, 8.136, 16.051], [1.835, 5.589, 22.138], [4.455, 1.24, 23.197], [0.246, 3.553, 18.424], [0.36, 5.74, 19.795], [8.177, 0.879, 23.631], [6.517, 8.38, 20.899], [10.229, 9.292, 21.73], [8.301, 4.006, 23.845], [9.293, 2.94, 19.891], [5.822, 7.594, 16.239], [7.798, 2.332, 17.367], [2.458, 7.622, 22.928], [1.453, 9.553, 22.676], [7.551, 3.49, 19.032], [3.962, 4.312, 18.022], [1.949, 7.274, 12.622], [7.432, 0.012, 16.08], [3.85, 0.271, 15.618], [7.889, 5.5, 19.821], [5.809, 4.722, 18.806], [2.664, 0.43, 18.442], [10.289, 6.982, 13.959], [4.135, 5.702, 16.52], [6.528, 2.492, 12.301], [5.444, 4.311, 12.803], [9.184, 4.741, 17.816], [7.968, 10.372, 13.721], [8.607, 4.142, 15.542], [3.209, 5.167, 19.691], [0.252, 8.178, 15.988], [5.796, 1.784, 15.945], [9.813, 0.446, 14.748], [2.282, 1.8, 16.556], [10.233, 1.88, 12.109], [5.597, 5.477, 14.704]]}, "structure_after_r2SCAN": {"cell_angstrom": [10.5, 10.5, 30.0], "elements": "Si O O Si Si Si Si O O Si Si O Si O O O O O O Si O O Si O O O O Si O Si O Si O O O O O O Si O O O Si O Si O Si Si O Si O Si Si O O Si O O O O O O O Si O Si O O O O O O O O O O Hf O O O O O O Hf Hf O Hf Hf Hf Hf O Hf O O Hf Hf Hf O O O O O O Hf Hf O O O O O O O Hf O O Hf O O O O O Hf O Hf O O O O O O O Hf O Hf O Hf Hf O O O Hf O Hf Hf Dy O O O O O O O Lu O O Dy Dy O Dy Lu O Dy O Dy", "tags": "11100111110010101000110110011010100010101011100001110010100110110111010111121121121111111211121121112122112111212211122121112212122112112111221111111111111111111111", "positions_angstrom": [[8.744, 6.825, 13.659], [4.032, 4.591, 10.616], [6.216, 8.47, 11.623], [3.596, 3.694, 6.59], [5.059, 10.08, 8.41], [9.396, 3.163, 11.862], [4.29, 7.156, 16.692], [9.813, 9.612, 12.194], [8.476, 3.223, 13.192], [2.67, 9.494, 15.31], [6.963, 6.134, 8.177], [6.933, 4.547, 8.468], [9.015, 10.116, 10.845], [4.485, 0.013, 5.199], [3.985, 6.166, 13.026], [4.47, 0.942, 7.714], [2.14, 0.354, 11.736], [0.477, 1.61, 7.857], [4.698, 9.013, 7.262], [1.615, 8.083, 7.049], [2.652, 4.075, 12.906], [10.203, 5.813, 9.303], [4.222, 6.594, 6.543], [10.431, 4.305, 11.412], [8.128, 3.363, 10.748], [10.227, 4.294, 7.199], [6.672, 10.283, 8.576], [4.778, 9.158, 11.239], [4.919, 0.262, 11.577], [5.058, 1.201, 6.196], [6.488, 1.212, 13.949], [3.952, 9.093, 5.798], [9.992, 0.139, 9.679], [4.401, 7.62, 5.262], [2.312, 8.982, 5.839], [0.42, 6.954, 6.976], [4.25, 2.114, 17.528], [8.428, 6.353, 7.475], [4.256, 3.312, 9.658], [5.656, 6.439, 7.285], [3.55, 8.487, 11.912], [4.059, 3.789, 8.137], [3.506, 1.111, 11.552], [3.432, 2.036, 10.212], [7.28, 3.275, 9.371], [4.502, 2.638, 5.746], [7.608, 0.792, 7.677], [0.862, 3.185, 7.674], [8.03, 2.126, 8.549], [7.448, 7.677, 10.879], [3.629, 3.055, 15.273], [0.789, 4.956, 10.185], [9.959, 5.845, 7.715], [2.048, 3.235, 6.574], [8.227, 6.936, 12.099], [10.395, 0.1, 8.111], [6.859, 6.792, 9.663], [1.39, 3.783, 9.101], [3.802, 5.15, 5.941], [4.463, 9.31, 9.656], [7.823, 0.538, 11.471], [8.996, 0.065, 7.248], [3.94, 1.976, 12.857], [4.008, 4.766, 12.23], [0.916, 9.347, 7.85], [2.932, 2.787, 13.859], [5.816, 2.777, 9.936], [8.42, 8.745, 10.196], [6.688, 1.162, 6.361], [1.774, 6.0, 10.872], [2.917, 7.122, 7.457], [1.636, 1.865, 14.182], [0.9, 0.229, 20.472], [3.769, -0.3, 20.694], [8.275, 8.145, 14.552], [6.536, -0.152, 24.602], [7.552, 8.292, 16.611], [1.353, 9.864, 16.253], [8.466, 5.624, 22.962], [1.157, 3.002, 19.978], [6.308, 3.652, 15.576], [9.73, 3.584, 22.221], [4.222, 7.151, 18.315], [0.704, 9.86, 18.666], [8.891, 6.258, 18.752], [7.146, 7.399, 18.421], [4.226, 0.648, 19.044], [5.744, 6.288, 19.649], [-0.083, 1.947, 21.218], [5.064, 5.424, 23.472], [8.867, 9.797, 19.895], [5.326, 1.963, 21.761], [9.487, 9.352, 17.219], [3.376, 9.016, 23.43], [6.927, 9.849, 19.97], [10.127, 5.53, 21.688], [7.402, 7.202, 22.256], [6.38, 1.632, 19.86], [9.029, 6.863, 16.775], [1.763, 9.142, 13.968], [6.448, 4.426, 24.446], [0.079, 1.189, 18.004], [0.168, 7.125, 22.726], [5.296, 9.467, 23.412], [1.992, 6.643, 19.342], [8.962, 7.095, 20.77], [7.21, 2.291, 22.513], [5.819, 5.772, 21.603], [0.663, 8.188, 19.845], [5.766, 10.008, 18.36], [1.788, 2.088, 22.347], [3.06, 7.277, 20.933], [2.54, 0.159, 22.175], [5.862, 7.495, 23.582], [7.832, 5.674, 14.344], [9.136, 0.782, 16.51], [3.927, 2.31, 20.3], [6.181, -0.12, 21.795], [4.422, 3.711, 22.449], [10.116, 2.62, 16.18], [3.309, 6.156, 23.974], [2.658, 3.644, 21.223], [1.421, 7.196, 17.525], [0.636, 0.436, 13.054], [8.344, 8.882, 22.874], [9.688, 0.416, 22.317], [1.842, 3.582, 17.441], [8.701, 2.011, 24.552], [3.292, 8.068, 15.78], [1.637, 5.25, 21.94], [4.256, 0.902, 22.999], [0.017, 3.297, 18.264], [0.164, 5.44, 19.515], [7.978, 0.54, 23.433], [6.348, 8.04, 20.682], [10.035, 8.957, 21.538], [8.102, 3.667, 23.647], [9.081, 2.628, 19.706], [5.78, 7.399, 16.022], [7.598, 2.033, 17.162], [2.259, 7.283, 22.73], [1.255, 9.214, 22.478], [7.315, 3.191, 18.861], [3.801, 4.089, 17.626], [2.062, 7.211, 12.602], [7.329, -0.29, 15.933], [3.711, 0.203, 15.417], [7.577, 5.131, 19.779], [5.612, 4.434, 18.525], [2.533, 0.114, 18.244], [10.359, 6.752, 13.86], [4.007, 5.602, 16.246], [6.522, 2.308, 12.241], [5.432, 4.141, 12.738], [8.845, 4.412, 17.702], [7.863, 10.114, 13.624], [8.445, 3.853, 15.44], [3.14, 4.879, 19.44], [0.25, 7.9, 15.888], [5.688, 1.523, 15.856], [9.654, 0.402, 14.585], [2.097, 1.588, 16.478], [10.235, 1.799, 11.925], [5.609, 5.4, 14.598]]}, "notes_on_the_results": {"known_limit": "Where our DFT code holds a lanthanide's 4f shell in the core, it uses pslibrary's PAW files with an added f projector. That projector was set by agreement with VASP, so a repeat in VASP isn't wholly independent. "}, "run_times": ["melt and quench of 2 cells with the learned potential PET-MAD, 64 runs (164 atoms): 1,991 to 6,834 s each on 4 vCPUs (AMD EPYC, Intel Xeon).", "r²SCAN relaxation in our DFT code, 128 runs (164 atoms): 151 to 884 s each on 16 vCPUs (AMD EPYC, Intel Xeon).", "HSE06 single point in our DFT code, 4 runs (164 atoms): 485 to 964 s each on 16 vCPUs (AMD EPYC, Intel Xeon)."]}